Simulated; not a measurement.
{"formula": "CaSnF6", "space_group": "Fm-3m", "property": "point defect", "of": {"defect": "Sn on Ca's site"}, "method": {"name": "HSE06 supercell at one k-point, with the atoms held where r²SCAN left them after a search in PBEsol, and corrected for its size", "program": "VASP 6.6.1, with our DFT code for the band gap and the permittivities, and pydefect 0.10.1 for the correction", "known_error": "This sort of defect wasn't checked systematically, but donors' levels deeper than 0.1 eV were 0.3 eV from measured ones on average, and anion vacancies' 0.5 eV."}, "notes": ["Charges from +2 to 0 were calculated, in a supercell of 48 atoms whose images lie 10.3 Å apart. There, at one mean-value k-point, away from Γ, VASP relaxed ten defect structures with PBEsol, and then, with r²SCAN, the best at each charge that the defect held. A relaxation stops, often at its first step in the second functional, once it is predicted to gain under 4 meV more in the first or 8 meV in the second, and that gain is counted. One that runs out of steps may have up to 50 meV left. The size correction (after Kumagai and Oba) uses a static permittivity of 4.4.", "VASP then ran HSE06 on three of the defect's structures and on the perfect cell, with the atoms held. Those are the states that were stable in r²SCAN or might become so, and the hybrid hasn't tested any other charge. The valence-band top is the perfect cell's highest level, moved by r²SCAN's step from its k-point to the true top, and the gap of 8.1 eV is HSE06's by our DFT code. These values leave out spin–orbit coupling, which hardly changes the ground state's gap.", "Only the nearest neighbours are listed, so longer bonds may be left out.", "The remaining notes are on the crystal's structure and ground state.", "The gap of a halide in r²SCAN is typically 25 to 35% too narrow, by our tests."], "caution": "Some of these results are doubtful; see the notes after them.", "values": {"host_band_gap_eV": 8.1, "stable_charges": [2, 0], "further_charges_may_be_stable": true, "transition_levels": [{"charges": "+2/0", "above_valence_band_eV": 4.29, "below_conduction_band_eV": 3.81}]}, "structure": {"cell": {"a": 8.427}, "sites": [["Ca", "4a", 0, 0, 0], ["Sn", "4b", 0.5, 0.5, 0.5], ["F", "24e", 0.2664, 0, 0]], "relaxed_in": "r²SCAN", "starting_structure": "a calculated one from the Materials Project"}, "ground_state": {"method": "r²SCAN", "program": "our DFT code", "energy_above_hull_meV_per_atom": 0, "magnetic_order": "none"}, "notes_on_the_results": {"notes": ["As the Fermi level rises through the gap, the defect's charge goes from +2 to 0. (+2/0) lies 4.29 eV above the valence-band top and 3.81 eV below the conduction-band bottom. It takes more than one electron at once (negative U), and there the charge +1 lies 0.16 eV higher. No negative state was found to be stable in the gap.", "Counting from the valence-band top, the study from r²SCAN's energies, in the same gap, has (+2/0) at 4.35 eV.", "At a charge of +2, it has 6 F at 1.99 Å, where Ca had 6 F at 2.25 Å. At a charge of 0, it has 6 F at 2.30 Å, where Ca had 6 F at 2.25 Å.", "No run was made at a negative charge, since the search stops where PBEsol shows no level of the defect's own for more electrons, so such a state isn't ruled out.", "HSE06 often makes so wide a gap too narrow, by a few tenths of an eV or, in the widest, by over 2 eV, so levels may lie further from one edge or both than is given, and one just inside the true gap may be missed.", "Another form of this crystal is 2 meV per atom lower, so this one may be unstable to a distortion that this supercell can't hold."]}, "run_times": {"this_property": ["Our DFT code, HSE06 single point (8 atoms, 4×4×4 k-mesh): 12 s on 16 vCPUs (AMD EPYC).", "Our DFT code, r²SCAN single point with band energies (8 atoms, 5×5×5 k-mesh, bands at 4 k-points): 5 s on 4 vCPUs (AMD EPYC).", "Our DFT code, r²SCAN DFPT Γ-point phonons, permittivity and Born charges with their ground state (8 atoms, 4×4×4 k-mesh, further k-points of its own for the field's response): 27 s on 4 vCPUs (AMD EPYC).", "pydefect, finite-size charge corrections, 10 runs: 1 to 2 s each on 4 vCPUs (AMD EPYC), summing to 18 s.", "Its runs, timed or not, include those on the perfect crystal, and the semilocal search for the defect's structures."]}}